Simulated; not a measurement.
{"formula": "CoPt3Ge4", "space_group": "Pm", "property": "magnetic moments under pressure", "method": {"name": "r²SCAN, from cells of slightly less and more volume with the shape and atoms relaxed, at 0 K", "program": "dft", "known_error": "In our tests of r²SCAN on three strongly magnetic metals, the net moment's fall with pressure was within 12% of the measured one in two of them, but three times too small in YFe₂, and in 29 crystals whose d ln m/d ln V was 1 or more, another meta-GGA found no magnetic order in half, and typically differed by a factor of two in the rest."}, "notes": ["The values leave out spin–orbit coupling.", "The remaining notes are on the crystal's structure and ground state.", "r²SCAN can give a metal moments that are too large, or that the real one lacks, and can choose the wrong order."], "structure": {"cell": {"a": 5.558, "b": 3.651, "c": 6.143, "beta": 90.07}, "sites": [["Co", "1a", 0, 0, 0], ["Pt", "1a", 0.4971, 0, 0.0944], ["Pt", "1b", -0.0006, 0.5, 0.6107], ["Pt", "1b", 0.4961, 0.5, 0.4895], ["Ge", "1a", 0.3053, 0, 0.72], ["Ge", "1a", 0.8231, 0, 0.3712], ["Ge", "1b", 0.1762, 0.5, 0.2001], ["Ge", "1b", 0.7061, 0.5, 0.8968]], "relaxed_in": "r²SCAN", "starting_structure": "a guess, made by putting other elements into another crystal's structure, and relaxing or resizing it with learned potentials"}, "values": {"log_moment_slope_with_log_volume": 4.13, "hydrostatic_bulk_modulus_GPa": 151}, "ground_state": {"method": "r²SCAN", "program": "dft", "energy_above_hull_meV_per_atom": 0, "magnetic_order": "antiferromagnetic"}, "notes_on_the_results": {"notes": ["With 2% less and more volume (steps of 0.02 in ln V), and the shape and atoms relaxed, in the same magnetic order, the pressure changes by +3.19 and −2.86 GPa, which is a bulk modulus of 151 GPa. Each 1% of volume changes a by 0.25%, b by 0.34% and c by 0.42%, and the angles too.", "The integral of the spin density's size, which is 0.16 μB per atom, changes by −8.51% when squeezed and by +8.02% when stretched, so d ln m/d ln V is 4.13."]}, "run_times": {"this_property": ["r²SCAN relaxation in a fixed cell, 7 runs (16 atoms, 360 k-points, spin-polarised): from 60 s (3 steps) to 4.5 min (5 steps) on 16 vCPUs, summing to 15 min."]}}